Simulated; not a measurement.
{"formula": "SrLaO2(O2)", "space_group": "Cm", "property": "relaxed structure and formation energy", "method": {"name": "r²SCAN", "program": "dft", "known_error": "On oxides and halides in our tests, it missed measured formation enthalpies by 0.07 eV per atom and volumes by 1% on average. Its competing phases and elements may have used any of our builds. Put on one zero, their energies agreed within 0.13 meV per atom in nine of ten, but about one magnetic run in fifty ended in another state."}, "notes": ["A learned potential took the relaxation's first steps, and DFT finished it. No distortion of lower symmetry was looked for, except any that an order of spins or orbitals brings, so the crystal may be unstable against one.", "The hull is built from a list of measured and predicted phases of these elements, in the same method. Most of those were relaxed by a learned potential and then loosely by DFT, which in a few left the potential's cell as it was.", "A label such as O1 counts that element's sites, in the structure's order.", "The formation energy is relative to fcc Sr (ferromagnetic in r²SCAN, unlike the real metal; the moments lower that metal by about 8 meV per Sr atom), double hcp La and O₂ molecules.", "Our list of phases has no other structure of this formula, so none was compared.", "Where the moments lie on non-metals, the gap in r²SCAN can be far narrower than a hybrid functional's.", "r²SCAN can choose the wrong magnetic order, or give one to a crystal that really has none."], "caution": "Some of these results are doubtful; see the notes after them.", "structure": {"cell": {"a": 6.924, "b": 4.14, "c": 7.007, "beta": 97.97}, "sites": [["Sr", "2a", 0, 0, 0], ["La", "2a", 0.3975, 0, 0.418], ["O", "2a", 0.0513, 0, 0.3739], ["O", "2a", 0.3538, 0, 0.0932], ["O", "2a", 0.6332, 0, 0.7701], ["O", "2a", 0.7708, 0, 0.654]], "relaxed_in": "r²SCAN", "before_relaxation": {"source": "a calculated one from the Alexandria database", "space_group": "Cm", "cell": {"a": 7.046, "b": 4.101, "c": 7.039, "beta": 96.74}, "sites": [["Sr", "2a", 0, 0, 0], ["La", "2a", 0.3824, 0, 0.4203], ["O", "2a", 0.043, 0, 0.3758], ["O", "2a", 0.3462, 0, 0.0965], ["O", "2a", 0.6176, 0, 0.7634], ["O", "2a", 0.7692, 0, 0.659]]}}, "values": {"formation_energy_eV_per_atom": -2.529, "energy_above_hull_meV_per_atom": 90, "cohesive_energy_eV_per_atom": 5.38, "band_gap_eV": 0.29, "gap_is_direct": false, "least_direct_gap_eV": 0.69, "density_g_per_cm3": 4.85, "volume_Å3_per_atom": 16.58, "magnetic_order": "ferromagnetic", "kind_of_order_is_decided_in_this_method": false, "net_moment_μB_per_formula_unit": 1.0, "dimensions_of_bonding": 3, "is_polar": true, "nearest_neighbours_Å": {"O–O": 1.34, "La–O": 2.25, "Sr–O": 2.43}, "neighbours": {"Sr": "8 O at 2.43 to 2.85 Å", "La": "8 O (4 at 2.25 to 2.37 and 4 at 2.76 to 2.87 Å)", "O1": "3 La at 2.37 Å and 1 Sr at 2.59 Å", "O2": "1 La at 2.25 Å and 3 Sr (2 at 2.43 and 1 at 2.45 Å)", "O3": "1 O at 1.34 Å, 1 La at 2.76 Å and 3 Sr (1 at 2.81 and 2 at 2.85 Å)", "O4": "1 O at 1.34 Å, 1 Sr at 2.71 Å and 3 La (2 at 2.86 and 1 at 2.87 Å)"}, "shortest_distances_of_other_pairs_Å": {"Sr–La": 3.73}, "lowest_mixture_of_other_formulas": [{"formula": "La2O2(O2)", "space_group": "C2/m", "share_of_atoms": 0.5, "formation_energy_eV_per_atom": -3.141, "structure_is_by_analogy": true}, {"formula": "SrO2", "space_group": "C2/c", "share_of_atoms": 0.5, "formation_energy_eV_per_atom": -2.097, "structure_is_from": "OQMD"}], "energy_above_that_mixture_meV_per_atom": 90}, "notes_on_the_results": {"notes": ["The lowest orders that were compared lie within 1 meV per magnetic atom of each other, so in this method the crystal would order only below about 10 K, if at all, unless other pairs of spins couple more strongly.", "Through its 8 O, Sr shares edges with 6 Sr and 6 La. Through its 8 O, La shares edges with 6 Sr and 6 La.", "The SrO₂ in the mixture lies 9 meV per atom below a measured form, which is in space group I4/mmm (COD 1010114).", "The magnetic order is undecided, since the lowest states are too close to rank with confidence.", "The gap depends on the order: in r²SCAN and on the same k-points, another state, with opposed spins and no net moment, has a gap that is 0.13 eV wider.", "The band gap is indirect, from the zone-boundary point k = (1, 0, −0.5) to a point near k = (0, 0.2, 0.49). Both edges of the gap belong to the minority spin. The least direct gap within one spin lies at a point near k = (0.01, 0.35, −0.5). Here k is in the reciprocal axes of the conventional cell."]}, "run_times": {"relaxation_and_ground_state": ["r²SCAN single point, 15 runs: from 4 s (6 atoms, 108 k-points, light settings) to 77 s (12 atoms, 192 k-points, spin-polarised) on 4 vCPUs, summing to 5.2 min.", "r²SCAN single point (24 atoms, 32 k-points, spin-polarised, light settings): 8 s on 16 vCPUs (AMD EPYC).", "r²SCAN relaxation (6 atoms, 405 k-points, spin-polarised, 8 steps): 58 s on 4 vCPUs (Intel Xeon 6975P-C).", "r²SCAN single point (6 atoms, 108 k-points, spin-polarised, light settings): 9 s on 4 vCPUs (AMD EPYC 9R45).", "r²SCAN single point with band energies, 3 runs (6 atoms, 384 k-points, spin-polarised): from 16 s (bands at 52 k-points) to 50 s (bands at 358 k-points) on 4 vCPUs, summing to 1.7 min.", "Together these used 34 vCPU-minutes."]}}